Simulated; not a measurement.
{"formula": "CuMnP2O7", "space_group": "C2", "property": "electric field gradients and quadrupole couplings", "method": {"name": "r²SCAN+U (U = 1.7 eV on Mn)", "program": "dft", "known_error": "In our tests on 74 crystals, none a known magnet or with a U, 83 quadrupole couplings lay typically 10% from the measured ones, but small ones can be far off, and in four salts with nearly degenerate d orbitals Fe's Mössbauer splittings were mostly 1.6 to 3 times too large."}, "notes": ["The gradients are for atoms at rest. Vzz is the tensor's principal value of largest size. A coupling is the size of eQVzz/h, for the isotope's tabulated quadrupole moment Q (Stone, IAEA, INDC(NDS)-0833, 2021). A site's number counts its element's sites in the structure's order.", "The gradients are those of the magnetic state, whose order, uneven filling of the orbitals or slight distortion can give a site a gradient or an asymmetry that the structure's symmetry forbids. Where it makes a site's atoms differ, the largest is given. An NQR line leaves out the hyperfine field of that order, which would split it.", "The remaining notes are on the crystal's structure and ground state.", "r²SCAN binds monovalent Cu in oxides too weakly against divalent Cu and the metal, by about 0.1 eV for each Cu atom in our test against measurement. So it makes Cu₂O unstable against CuO and Cu, though the real one is stable.", "r²SCAN+U can choose the wrong magnetic order, or give one to a crystal that really has none."], "caution": "Some of these results are doubtful; see the notes after them.", "values": {"sites": {"Cu": {"Vzz_1e21_V_per_m2": -19.2, "asymmetry": 0.01, "Vzz_axis": "at 78° to its shortest bond (to O)", "isotope": "63Cu", "quadrupole_coupling_size_MHz": 102, "highest_NQR_line_MHz": 50.9}, "Mn": {"Vzz_1e21_V_per_m2": 8.48, "asymmetry": 0.2, "isotope": "55Mn", "quadrupole_coupling_size_MHz": 67.7, "highest_NQR_line_MHz": 20.1}, "P": {"Vzz_1e21_V_per_m2": 6.43, "asymmetry": 0.14}, "O1": {"Vzz_1e21_V_per_m2": 15.7, "asymmetry": 0.06, "isotope": "17O", "quadrupole_coupling_size_MHz": 9.74, "highest_NQR_line_MHz": 2.92}, "O2": {"Vzz_1e21_V_per_m2": 9.16, "asymmetry": 0.81, "isotope": "17O", "quadrupole_coupling_size_MHz": 5.67, "highest_NQR_line_MHz": 1.55}, "O3": {"Vzz_1e21_V_per_m2": 9.79, "asymmetry": 0.72, "isotope": "17O", "quadrupole_coupling_size_MHz": 6.06, "highest_NQR_line_MHz": 1.68}, "O4": {"Vzz_1e21_V_per_m2": 9.04, "asymmetry": 0.51, "isotope": "17O", "quadrupole_coupling_size_MHz": 5.6, "highest_NQR_line_MHz": 1.6}}}, "structure": {"cell": {"a": 6.745, "b": 8.393, "c": 4.53, "beta": 106.49}, "sites": [["Cu", "2a", 0, 0, 0], ["Mn", "2a", 0, 0.3825, 0], ["P", "4c", 0.209, 0.6932, 0.4079], ["O", "2b", 0, 0.6932, 0.5], ["O", "4c", 0.1217, 0.1874, 0.2835], ["O", "4c", 0.2147, 0.8474, 0.2308], ["O", "4c", 0.2144, 0.5466, 0.2183]], "relaxed_in": "r²SCAN+U (U = 1.7 eV on Mn)", "starting_structure": "a calculated one from the Open Quantum Materials Database"}, "ground_state": {"method": "r²SCAN+U", "program": "dft", "energy_above_hull_meV_per_atom": 30, "magnetic_order": "antiferromagnetic"}, "notes_on_the_results": {"notes": ["By Löwdin's projections, Cu's d orbitals hold 9.28 electrons, and dxy + dx²−y² − (dxz + dyz)/2 − dz² is −0.65, with z along the axis of Vzz. These counts move charge from anions to cations, so they compare only between sites with like neighbours, and to about 0.03 electron. A positive imbalance makes Vzz more positive, but uneven p orbitals, which aren't counted, often outweigh it.", "Where the asymmetry is near 1, Vzz's sign and axis say little.", "The remaining notes are on the crystal's structure and ground state.", "The crystal lies 30 meV per atom above another structure of this formula, one built by analogy with a form of ZnMnP₂O₇, in space group P2_1/c.", "The crystal has moments on Cu, which has no U, and in our tests on such compounds the gap in r²SCAN+U was typically a third of HSE06's."]}, "run_times": {"this_property": ["r²SCAN+U single point with electric field gradients (22 atoms, 384 k-points, spin-polarised): 59 s on 16 vCPUs (AMD EPYC).", "r²SCAN+U single point (22 atoms, 384 k-points, spin-polarised): 94 s on 16 vCPUs (AMD EPYC).", "Together these used 41 vCPU-minutes."]}}